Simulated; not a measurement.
{"formula": "Mn2B", "space_group": "I4/mcm", "property": "relaxed structure and ground state", "method": {"name": "AM05", "program": "VASP 6.6.1", "in_general": "The crystal is relaxed with density functional theory in VASP, a plane-wave PAW code, using AM05, a GGA functional, with spin. DFT starts from a learned potential's guess (PET-MAD or PET-OMat) where that lies near the starting structure, and from the starting structure too where the guess goes far. A few collinear magnetic orders are tried wherever a moment survives, and the relaxation keeps the starting symmetry unless such an order lowers it. All this is at 0 K, for perfectly ordered crystals, without zero-point energy, spin–orbit coupling, a Hubbard U or long-range dispersion forces. VASP gives the energies, forces and stresses, and our own optimiser moves the atoms and the cell, with the stress corrected for the finite cutoff."}, "structure": {"cell": {"a": 5.005, "c": 4.059}, "sites": [["Mn", "8h", 0.1587, 0.6587, 0], ["B", "4a", 0, 0, 0.25]], "relaxed_in": "AM05", "starting_structure": "a measured one from the Crystallography Open Database", "before_relaxation": {"space_group": "I4/mcm", "cell": {"a": 5.148, "c": 4.208}, "sites": [["Mn", "8h", 0.163, 0.663, 0], ["B", "4a", 0, 0, 0.25]]}}, "values": {"volume_Å3_per_atom": 8.47, "density_g_per_cm3": 7.89, "formation_energy_eV_per_atom": -0.52, "band_gap_eV": 0.0, "magnetic_order": "none"}, "measured": ["Measured at an unlisted temperature: a = 5.148 Å and c = 4.208 Å (Acta Chemica Scandinavica, 1950; COD 1511237). The relaxed volume is 8.8% smaller. In the measured cell, the relaxed fractional coordinates put every atom within 0.04 Å of its measured place."], "notes_on_the_results": {"notes": ["Relaxed Mn₂B: space group I4/mcm, 6 atoms in the primitive cell, 8.47 Å³ per atom, 7.89 g/cm³", "Neighbours: Mn has 4 B at 2.14 Å and 11 Mn at 2.25 to 2.66 Å. B has 2 B at 2.03 Å and 8 Mn at 2.14 Å.", "Formation energy: −0.520 eV per atom, from fcc Mn (space group Fm-3m, not its usual form) and α-rhombohedral B (space group R-3m).", "Magnetism: no moments. No lower state came from starting with parallel or opposed spins.", "Band gap (AM05): none, so it is a metal. The density of states at the Fermi level, averaged over about 0.1 eV, is 0.71 per eV per atom."]}, "run_times": {"this_calculation": ["VASP, AM05 single point, 17 runs: from 25 s (6 atoms, 8×8×8 k-mesh, light settings) to 2.8 min (12 atoms, 256 k-points, spin-polarised, light settings) on 16 vCPUs, summing to 23 min.", "The learned potential PET-OMat, finite-difference Hessian to precondition DFT's relaxation, 6 runs (6 atoms): 6 to 10 s each on 4 vCPUs (AMD EPYC), summing to 42 s.", "VASP, AM05 relaxation, 6 runs (6 atoms): from 92 s (360 k-points, 3 steps) to 3.6 min (7×7×7 k-mesh, spin-polarised, 7 steps) on 16 vCPUs, summing to 16 min.", "VASP, AM05 single point with band energies (6 atoms, 864 k-points, bands at 216 k-points): 48 s on 16 vCPUs (Intel Xeon).", "Together these used 11 vCPU-hours."]}}